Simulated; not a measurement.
{"formula": "MoPt9Cu2", "space_group": "P4/mmm", "property": "Bader charges", "method": {"name": "r²SCAN, with Bader's analysis of the density", "program": "our DFT code", "known_error": "In our tests on over 100 crystals, our DFT code's and VASP's mean charges of an element differed by 0.01 e in the median, and by about 0.3 e at most, in perchlorates, where our DFT code's match a calculation with all the electrons."}, "notes": ["Sites are numbered by element in the order of the structure's list, and are given only where an element's atoms differ by 0.05 e or more.", "A Bader charge is not an oxidation state: in a salt it's usually smaller, and in an alloy it also counts how the atoms share the space.", "Our own script averages the atoms' charges, and gives any maximum of the density on a bond between two like atoms of a non-metal or metalloid to those atoms.", "Electrons between the atoms, as in an electride, count as an atom's unless the density has a maximum there.", "The values leave out spin–orbit coupling."], "structure": {"cell": {"a": 3.889, "c": 11.642}, "sites": [["Mo", "1a", 0, 0, 0], ["Pt", "1c", 0.5, 0.5, 0], ["Pt", "2e", 0, 0.5, 0.5], ["Pt", "2h", 0.5, 0.5, 0.3345], ["Pt", "4i", 0, 0.5, 0.167], ["Cu", "2g", 0, 0, 0.3374]], "relaxed_in": "r²SCAN", "starting_structure": "a calculated one from the Alexandria database"}, "values": {"mean_charges_e": {"Mo": 1.3, "Pt": -0.25, "Cu": 0.47}, "charges_of_unlike_sites_e": {"Pt1": -0.38, "Pt2": -0.17, "Pt3": -0.18, "Pt4": -0.29}, "mean_basin_volumes_Å3": {"Mo": 11.9, "Pt": 16.0, "Cu": 10.1}}, "ground_state": {"method": "r²SCAN", "program": "our DFT code", "energy_above_hull_meV_per_atom": 30, "magnetic_order": "none"}, "run_times": {"this_property": ["Our DFT code, r²SCAN single point with Bader charges (12 atoms, 648 k-points): 32 s on 4 vCPUs (AMD EPYC)."]}}